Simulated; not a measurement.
{"formula": "BaAs3", "space_group": "P2_1/c", "property": "relaxed structure and formation energy", "method": {"name": "r²SCAN+rVV10", "program": "dft"}, "notes": ["A learned potential took the relaxation's first steps, and DFT finished it. No distortion of lower symmetry was looked for, except any that an order of spins or orbitals brings, so the crystal may be unstable against one.", "The hull is built from a list of measured and predicted phases of these elements, in the same method. Most of those were relaxed by a learned potential and then loosely by DFT, which in a few left the potential's cell as it was.", "A label such as As1 counts that element's sites, in the structure's order.", "The formation energy is relative to bcc Ba and grey As.", "The gap in r²SCAN+rVV10 is typically 20 to 30% too narrow, by our tests."], "values": {"formation_energy_eV_per_atom": -0.767, "energy_above_hull_meV_per_atom": 27, "cohesive_energy_eV_per_atom": 3.62, "band_gap_eV": 1.23, "gap_is_direct": false, "least_direct_gap_eV": 1.44, "density_g_per_cm3": 5.28, "volume_Å3_per_atom": 28.5, "magnetic_order": "none", "dimensions_of_bonding": 3, "is_polar": false, "nearest_neighbours_Å": {"As–As": 2.42, "Ba–As": 3.38}, "neighbours": {"Ba": "10 As at 3.38 to 3.68 Å [1 more As at 4.13 Å]", "As1": "2 As at 2.42 and 2.43 Å (100° apart) and 4 Ba at 3.38 to 3.61 Å", "As2": "2 As at 2.42 and 2.44 Å (103° apart) and 4 Ba at 3.40 to 3.68 Å", "As3": "3 As (1 at 2.43, 1 at 2.44 and 1 at 2.46 Å) and 2 Ba at 3.48 and 3.56 Å"}, "lowest_mixture_of_other_formulas": [{"formula": "Ba3As14", "space_group": "P2_1/c", "share_of_atoms": 0.531, "formation_energy_eV_per_atom": -0.571, "structure_is_from": "the Materials Project"}, {"formula": "BaAs2", "space_group": "Pc", "share_of_atoms": 0.469, "formation_energy_eV_per_atom": -0.992, "structure_is_from": "the Materials Project"}], "energy_above_that_mixture_meV_per_atom": 1}, "structure": {"cell": {"a": 6.703, "b": 7.969, "c": 8.816, "beta": 104.5}, "sites": [["Ba", "4e", 0.1898, 0.0979, 0.3006], ["As", "4e", 0.1668, 0.7302, 0.5351], ["As", "4e", 0.3059, 0.5244, 0.1872], ["As", "4e", 0.465, 0.6418, 0.4449]], "relaxed_in": "r²SCAN+rVV10", "before_relaxation": {"source": "a guess, made by putting other elements into another crystal's structure, and relaxing or resizing it with learned potentials", "space_group": "P2_1/c", "cell": {"a": 6.723, "b": 7.98, "c": 8.952, "beta": 104.81}, "sites": [["Ba", "4e", 0.1848, 0.0952, 0.2952], ["As", "4e", 0.1745, 0.735, 0.5346], ["As", "4e", 0.3104, 0.5241, 0.1932], ["As", "4e", 0.4745, 0.6428, 0.4478]]}}, "notes_on_the_results": {"notes": ["Through its 10 As, Ba shares faces with 5 Ba, edges with 2 Ba, and corners with 6 Ba.", "The crystal lies 27 meV per atom above another structure of this formula, one from the Materials Project in space group C2/m. That structure has a formation energy of −0.795 eV per atom and 27.4 Å³ per atom, and is listed with 8 atoms in its primitive cell. On its own mesh of k-points, that structure's gap is zero in r²SCAN+rVV10. The Materials Project or the COD lists a sample in that space group.", "The relaxed crystal is itself among the listed phases, one built by analogy with a form of BaP₃.", "No moments survive from a start with parallel spins.", "The band gap is indirect, from a point near k = (0.07, 0.01, 0.24) to a point near k = (0.47, 0.06, −0.54). The least direct gap lies at a point near k = (0.49, 0.39, 0.03). Here k is in the reciprocal axes of the conventional cell."], "on_the_method": {"known_error": "On compounds with a large volume per atom in our tests, it missed measured formation enthalpies by 0.06 eV per atom and volumes by 1.7% on average. Its competing phases and elements may have used any of our builds. Put on one zero, their energies agreed within 0.13 meV per atom in nine of ten, but about one magnetic run in fifty ended in another state."}}, "run_times": {"relaxation_and_ground_state": ["The learned potential PET-MAD, first guess at the structure, which DFT may not use (16 atoms): 10 s on 4 vCPUs (Intel Xeon).", "r²SCAN+rVV10 single point, 2 runs (16 atoms): 11 s (24 k-points, spin-polarised) and 12 s (90 k-points) on 16 vCPUs (AMD EPYC).", "r²SCAN+rVV10 relaxation (16 atoms, 24 k-points, 8 steps): 14 s on 16 vCPUs (AMD EPYC).", "r²SCAN+rVV10 single point with band energies, 3 runs (16 atoms, 24 k-points): from 19 s (bands at 77 k-points) to 23 s (bands at 102 k-points) on 16 vCPUs (AMD EPYC), summing to 64 s.", "r²SCAN+rVV10 single point with band energies (16 atoms, 24 k-points, bands at 6 k-points): 18 s on 4 vCPUs (AMD EPYC).", "Together these used 29 vCPU-minutes."]}}